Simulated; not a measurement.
{"formula": "Li2GeO3", "space_group": "Cmc2_1", "property": "relaxed structure and ground state", "method": {"name": "MS2", "program": "VASP 6.6.1", "in_general": "The crystal is relaxed with density functional theory in VASP, a plane-wave PAW code, using MS2, a meta-GGA functional, with spin. DFT starts from a learned potential's guess (PET-MAD or PET-OMat) where that lies near the starting structure, and from the starting structure too where the guess goes far. A few collinear magnetic orders are tried wherever a moment survives, and the relaxation keeps the starting symmetry unless such an order lowers it. All this is at 0 K, for perfectly ordered crystals, without zero-point energy, spin–orbit coupling, a Hubbard U or long-range dispersion forces. VASP gives the energies, forces and stresses, and our own optimiser moves the atoms and the cell, with the stress corrected for the finite cutoff. In our tests, runs on one structure settled in states up to 0.17 eV per atom apart, and volumes were up to 8% too small."}, "values": {"volume_Å3_per_atom": 10.55, "density_g_per_cm3": 3.53, "formation_energy_eV_per_atom": -2.051, "band_gap_eV": 4.09, "least_direct_gap_eV": 4.16, "magnetic_order": "none"}, "structure": {"cell": {"a": 9.593, "b": 5.446, "c": 4.847}, "sites": [["Li", "8b", 0.1755, 0.1572, 0], ["Ge", "4a", 0, 0.3218, 0.491], ["O", "4a", 0, 0.364, 0.8631], ["O", "8b", 0.1542, 0.1814, 0.3966]], "relaxed_in": "MS2", "starting_structure": "a measured one from the Crystallography Open Database", "before_relaxation": {"space_group": "Cmc2_1", "cell": {"a": 9.634, "b": 5.481, "c": 4.843}, "sites": [["Li", "8b", 0.1758, 0.156, 0], ["Ge", "4a", 0, 0.3218, 0.4847], ["O", "4a", 0, 0.3685, 0.855], ["O", "8b", 0.1522, 0.1827, 0.3933]]}}, "measured": ["Measured at an unlisted temperature: a = 9.634 Å, b = 5.481 Å and c = 4.843 Å (Zeitschrift für Kristallographie 154, 77, 1981; COD 8103600). The relaxed volume is 1.0% smaller. In the measured cell, the relaxed fractional coordinates put every atom within 0.04 Å of its measured place."], "notes_on_the_results": {"notes": ["Relaxed Li₂GeO₃: space group Cmc2_1, 12 atoms in the primitive cell, 10.55 Å³ per atom, 3.53 g/cm³", "Neighbours: Li has 4 O (2 at 1.92, 1 at 1.94 and 1 at 2.13 Å) [LiO₄ tetrahedron, uneven bonds, angles 101 to 117°]. Ge has 4 O (2 at 1.73 and 2 at 1.82 Å) [GeO₄ tetrahedron, angles 103 to 118°]. O1 has 2 Ge at 1.82 Å (117° apart) and 2 Li at 2.13 Å. O2 has 1 Ge at 1.73 Å and 3 Li (2 at 1.92 and 1 at 1.94 Å). The shortest Li–Li distance is 2.97 Å, Li–Ge 3.05 Å and Ge–Ge 3.10 Å.", "Formation energy: −2.051 eV per atom, from bcc Li (space group Im-3m), Ge (space group Fd-3m) and O₂ molecules.", "Magnetism: no moments survive from a start with parallel spins.", "Band gap (MS2): 4.09 eV, indirect, from the zone-boundary point k = (0, 0, 0.5) to Γ. The least direct gap is 4.16 eV, at Γ. Here k is in the reciprocal axes of the conventional cell."]}, "run_times": {"this_calculation": ["VASP, MS2 single point, 2 runs (12 atoms): 4.1 min (48 k-points, spin-polarised, light settings) and 4.4 min (144 k-points) on 4 vCPUs (AMD EPYC).", "The learned potential PET-OMat, finite-difference Hessian to precondition DFT's relaxation (12 atoms): 10 s on 4 vCPUs (AMD EPYC).", "VASP, MS2 relaxation (12 atoms, 48 k-points, 4 steps): 3.0 min on 16 vCPUs (Intel Xeon).", "VASP, MS2 single point with band energies (12 atoms, 96 k-points, bands at 135 k-points): 4.7 min on 16 vCPUs (Intel Xeon).", "Together these used 2.6 vCPU-hours."]}}